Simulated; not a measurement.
{"material": "LuB₂ on β-Ga₂O₃(100)", "family": "contacts to zinc oxide and gallium oxide", "design": {"semiconductor": "beta-Ga2O3", "face": "(100)", "contact": "LuB2"}, "name": "LuB₂ on β-Ga₂O₃(100)", "semiconductor": "beta-Ga2O3", "semiconductor_face": "(100)", "contact": "LuB2", "contact_structure": "relaxed from COD 1510749", "contact_space_group": "P6/mmm", "spin": "none, so any magnetic order is left out", "terminating_element": null, "segregated_element": null, "method": "Periodic cells of alternating semiconductor and contact, each with two interfaces and its own orientation of the contact, which takes the strain. The learned potential PET-MAD chose each cell's endings and arrangement. The DFT code then relaxed all but the semiconductor's middle in r²SCAN (PAW, 480 eV). That build's own runs of the bulk crystals set its energies and levels against tables of the crystals' lattices, energies of formation and HSE06 band edges. A barrier joins r²SCAN's Fermi level to the bulk's HSE06 band edges through the electrostatic potential in that middle. It and the interface energy are means of the cell's two interfaces. The interface energy is against the bulk semiconductor and the strained contact, whose strain energy is the learned potential's, at the chemical potentials given, which are in the middle of any range that is left free, and against the pure element for any added atoms. That with no reservoir has each cell at the potentials that favour it least, of those that the two crystals allow. A relaxation has settled once its forces are under 0.12 eV/Å and the next step promises under 0.03 eV, or once they are under 0.35 eV/Å and two steps have gained under 0.03 eV.", "check_against_measurements": {"summary": "This method failed its comparison with measurements on such contacts. Against published electron barriers of 28 contacts on ZnO and β-Ga₂O₃, it was 0.57 eV off (root mean square), and 0.28 eV too low on average. The difference between two contacts was 0.75 eV off, which is worse than the 0.25 eV of predicting none, as it makes barriers vary with the metal far more than measured ones do. Compounds and interface energies are unchecked. That comparison came before the search was made to favour stoichiometric faces, and a rerun of most of its cases was still worse than predicting none. The calculated gaps of ZnO and β-Ga₂O₃ are only 2.50 and 4.19 eV, against a measured 3.35 (as quoted in Allen's thesis, University of Canterbury, 2008) and 4.88 (as quoted by Mock et al., Physical Review B 96, 245205, 2017), so hole barriers are probably too low. So these values are this method's, and aren't known to be a real contact's.", "properties": {}}, "notes": ["the 4f electrons of Lu are held in the core, as for a trivalent atom", "every interface is clean and at 0 K; the search lets the outer 3 to 4 Å of each crystal mix, which for a reactive metal can take up most or all of the contact, as that may be only 11 Å thick", "the search is short and can miss the lowest arrangement, and the barriers have no image lowering or band bending", "the k-mesh is shifted to leave out the zone's centre, so states at a band's very edge aren't sampled; a negative barrier means that the Fermi level lies in the band, and its size is rough", "in choosing the cells, any more or less O than a stoichiometric face has was priced at whichever end of the semiconductor's range of chemical potentials favours it least"], "caution": "Some of these results are doubtful; see the notes after them.", "electron_barrier_eV": -0.04, "hole_barrier_eV": 4.23, "hse06_band_gap_eV": 4.19, "interface_energy_J_per_m2": -3.32, "interface_energy_with_no_reservoir_J_per_m2": 0.08, "values_are": "means over the cells", "cells_without_a_result": 0, "barrier_standard_error_eV": 0.27, "barrier_standard_error_is": "from the 0.27 eV by which such a contact's cells usually scatter", "chemical_potentials_against_the_elements_eV": {"Ga": -2.61, "O": -1.74, "Lu": -1.14, "B": -0.57}, "cells": [{"contact_face": "(0001)", "contact_strains_percent": [3.7, -6.0], "area_angstrom2": 35.3, "formula": "B24Ga28Lu16O48", "electron_barrier_eV": -0.04, "hole_barrier_eV": 4.23, "interface_energy_J_per_m2": -3.32, "k_mesh": [6, 4, 1], "largest_force_eV_per_angstrom": 0.091, "relaxation_settled": true, "thickest_mixed_layer_angstrom": 0.4, "contact_atoms": 40, "contact_atoms_over_3.6_angstrom_from_the_semiconductors": 20, "structure_from_the_learned_potential": {"lattice_angstrom": [[0.0, 5.808, 0.0], [-6.077, 0.0, 0.0], [-1.514, -1.485, 36.677]], "species": ["B", "B", "B", "B", "B", "B", "B", "B", "Lu", "Lu", "Lu", "O", "O", "O", "O", "Lu", "Ga", "Ga", "O", "O", "O", "O", "Ga", "Ga", "Ga", "Ga", "O", "O", "O", "O", "O", "O", "O", "O", "Ga", "Ga", "Ga", "Ga", "O", "O", "O", "O", "Ga", "Ga", "Ga", "Ga", "O", "O", "O", "O", "O", "O", "O", "O", "Ga", "Ga", "Ga", "Ga", "O", "O", "O", "O", "Ga", "Ga", "Ga", "Ga", "O", "O", "O", "O", "O", "O", "O", "O", "Ga", "Ga", "Ga", "Ga", "O", "O", "O", "O", "Ga", "Ga", "Lu", "O", "O", "O", "O", "Lu", "Lu", "Lu", "B", "B", "B", "B", "B", "B", "B", "B", "Lu", "Lu", "Lu", "Lu", "B", "B", "B", "B", "B", "B", "B", "B", "Lu", "Lu", "Lu", "Lu"], "cartesian_positions_angstrom": [[-1.532, 2.019, -14.671], [-3.041, 1.123, -14.68], [-4.549, 2.018, -14.671], [-3.041, 4.752, -14.677], [-1.531, 3.856, -14.667], [-4.55, 3.857, -14.668], [-6.08, 4.641, -14.547], [-6.079, 1.236, -14.545], [-1.542, 0.036, -13.054], [-4.538, 0.037, -13.054], [-6.076, 2.94, -12.397], [-4.589, 1.459, -11.367], [-1.486, 1.456, -11.367], [-1.481, 4.43, -11.357], [-4.59, 4.429, -11.357], [-3.036, 2.942, -10.942], [-1.469, 0.042, -10.07], [-4.597, 0.042, -10.071], [-3.034, 0.044, -9.141], [-6.071, 0.057, -9.049], [-0.002, 2.895, -8.958], [-3.039, 2.895, -8.89], [-4.62, 2.929, -7.877], [-1.459, 2.928, -7.876], [-3.038, 5.763, -7.036], [0.001, 5.756, -7.032], [-4.547, 4.567, -7.058], [-1.527, 4.567, -7.057], [-1.526, 1.333, -6.917], [-4.548, 1.333, -6.918], [-3.038, 0.152, -5.07], [0.001, 0.152, -5.074], [-3.038, 2.77, -4.931], [0.0, 2.77, -4.931], [-1.519, 1.561, -4.864], [-4.557, 1.561, -4.864], [-3.038, 4.38, -4.054], [0.0, 4.38, -4.054], [-1.519, 4.423, -3.02], [-4.557, 4.423, -3.02], [-1.519, 1.426, -2.931], [-4.557, 1.426, -2.931], [0.0, 1.469, -1.897], [-3.038, 1.469, -1.897], [-1.519, 4.288, -1.087], [-4.557, 4.288, -1.087], [0.0, 3.079, -1.02], [-3.038, 3.079, -1.02], [0.0, 5.69, -0.913], [-3.038, 5.69, -0.913], [-1.519, 4.504, 0.913], [-4.557, 4.504, 0.913], [-1.519, 1.308, 1.02], [-4.557, 1.308, 1.02], [0.0, 0.099, 1.087], [-3.038, 0.099, 1.087], [-1.519, 2.918, 1.897], [-4.557, 2.918, 1.897], [0.0, 2.961, 2.931], [-3.038, 2.961, 2.931], [0.0, 5.772, 3.02], [-3.038, 5.772, 3.02], [-4.557, 0.006, 4.054], [-1.519, 0.006, 4.054], [0.0, 2.826, 4.864], [-3.038, 2.826, 4.864], [-4.557, 1.616, 4.931], [-1.519, 1.616, 4.931], [-4.557, 4.235, 5.074], [-1.519, 4.234, 5.07], [-0.008, 3.051, 6.918], [-3.029, 3.051, 6.918], [-0.01, 5.625, 7.06], [-3.029, 5.625, 7.06], [-4.558, 4.437, 7.031], [-1.52, 4.431, 7.035], [-6.014, 1.457, 7.877], [-3.099, 1.457, 7.878], [-1.519, 1.486, 8.892], [-4.557, 1.489, 8.96], [-4.558, 4.33, 9.046], [-1.52, 4.336, 9.138], [-3.084, 4.349, 10.068], [-6.032, 4.348, 10.068], [-1.518, 1.452, 10.942], [-3.075, 5.774, 11.352], [-6.042, 5.771, 11.354], [-3.073, 2.936, 11.365], [-6.042, 2.935, 11.367], [-4.555, 1.452, 12.387], [-3.016, 4.359, 13.052], [-0.016, 4.357, 13.053], [-4.554, 5.56, 14.538], [-4.554, 3.151, 14.541], [-3.024, 2.372, 14.667], [-6.084, 2.371, 14.667], [-3.023, 0.532, 14.668], [-6.083, 0.533, 14.669], [-1.516, 5.44, 14.674], [-1.516, 3.27, 14.674], [-6.063, 4.356, 16.481], [-4.556, 1.453, 16.526], [-3.047, 4.356, 16.482], [-1.517, 1.453, 16.515], [-4.554, 5.344, 18.34], [-3.035, 2.478, 18.336], [-1.516, 5.344, 18.333], [-6.073, 2.479, 18.335], [-4.554, 3.369, 18.341], [-3.035, 0.426, 18.337], [-1.516, 3.369, 18.334], [-6.074, 0.425, 18.336], [-6.085, 4.356, 20.196], [-4.556, 1.453, 20.162], [-3.025, 4.356, 20.196], [-1.518, 1.453, 20.153]]}, "structure_relaxed_in_r2scan": {"lattice_angstrom": [[0.0, 5.808, 0.0], [-6.077, 0.0, 0.0], [-1.518, -1.486, 36.606]], "species": ["B", "B", "B", "B", "B", "B", "B", "B", "Lu", "Lu", "Lu", "O", "O", "O", "O", "Lu", "Ga", "Ga", "O", "O", "O", "O", "Ga", "Ga", "Ga", "Ga", "O", "O", "O", "O", "O", "O", "O", "O", "Ga", "Ga", "Ga", "Ga", "O", "O", "O", "O", "Ga", "Ga", "Ga", "Ga", "O", "O", "O", "O", "O", "O", "O", "O", "Ga", "Ga", "Ga", "Ga", "O", "O", "O", "O", "Ga", "Ga", "Ga", "Ga", "O", "O", "O", "O", "O", "O", "O", "O", "Ga", "Ga", "Ga", "Ga", "O", "O", "O", "O", "Ga", "Ga", "Lu", "O", "O", "O", "O", "Lu", "Lu", "Lu", "B", "B", "B", "B", "B", "B", "B", "B", "Lu", "Lu", "Lu", "Lu", "B", "B", "B", "B", "B", "B", "B", "B", "Lu", "Lu", "Lu", "Lu"], "cartesian_positions_angstrom": [[-1.525, 2.021, -14.616], [-3.039, 1.142, -14.649], [-4.553, 2.021, -14.616], [-3.039, 4.73, -14.648], [-1.525, 3.851, -14.615], [-4.553, 3.851, -14.615], [-6.077, 4.674, -14.481], [-6.077, 1.198, -14.482], [-1.553, 0.032, -12.992], [-4.524, 0.032, -12.992], [-6.077, 2.936, -12.399], [-4.58, 1.456, -11.302], [-1.498, 1.456, -11.302], [-1.498, 4.426, -11.292], [-4.58, 4.426, -11.292], [-3.039, 2.939, -10.927], [-1.476, 0.041, -10.042], [-4.6, 0.041, -10.042], [-3.038, 0.052, -9.075], [-6.077, 0.051, -8.996], [-0.0, 2.901, -8.897], [-3.038, 2.908, -8.865], [-4.607, 2.938, -7.856], [-1.47, 2.938, -7.856], [-3.039, 5.762, -7.041], [-0.001, 5.752, -7.028], [-4.548, 4.563, -6.988], [-1.53, 4.563, -6.988], [-1.53, 1.336, -6.876], [-4.548, 1.335, -6.876], [-3.038, 0.162, -5.032], [-0.0, 0.161, -5.037], [-3.038, 2.77, -4.931], [0.0, 2.77, -4.931], [-1.519, 1.561, -4.864], [-4.557, 1.561, -4.864], [-3.038, 4.38, -4.054], [0.0, 4.38, -4.054], [-1.519, 4.423, -3.02], [-4.557, 4.423, -3.02], [-1.519, 1.426, -2.931], [-4.557, 1.426, -2.931], [0.0, 1.469, -1.897], [-3.038, 1.469, -1.897], [-1.519, 4.288, -1.087], [-4.557, 4.288, -1.087], [0.0, 3.079, -1.02], [-3.038, 3.079, -1.02], [0.0, 5.69, -0.913], [-3.038, 5.69, -0.913], [-1.519, 4.504, 0.913], [-4.557, 4.504, 0.913], [-1.519, 1.308, 1.02], [-4.557, 1.308, 1.02], [0.0, 0.099, 1.087], [-3.038, 0.099, 1.087], [-1.519, 2.918, 1.897], [-4.557, 2.918, 1.897], [0.0, 2.961, 2.931], [-3.038, 2.961, 2.931], [0.0, 5.772, 3.02], [-3.038, 5.772, 3.02], [-4.557, 0.006, 4.054], [-1.519, 0.006, 4.054], [0.0, 2.826, 4.864], [-3.038, 2.826, 4.864], [-4.557, 1.616, 4.931], [-1.519, 1.616, 4.931], [-4.557, 4.226, 5.038], [-1.519, 4.225, 5.033], [-0.01, 3.05, 6.878], [-3.029, 3.05, 6.878], [-0.01, 5.629, 6.991], [-3.028, 5.629, 6.991], [-4.558, 4.44, 7.031], [-1.52, 4.43, 7.043], [-6.028, 1.447, 7.858], [-3.089, 1.447, 7.858], [-1.52, 1.476, 8.867], [-4.558, 1.484, 8.899], [-4.558, 4.334, 9.001], [-1.52, 4.332, 9.079], [-3.082, 4.344, 10.047], [-6.034, 4.344, 10.048], [-1.52, 1.447, 10.929], [-3.06, 5.767, 11.298], [-6.056, 5.767, 11.298], [-3.06, 2.93, 11.308], [-6.056, 2.93, 11.309], [-4.558, 1.449, 12.405], [-3.004, 4.353, 13.0], [-0.033, 4.353, 13.0], [-4.557, 5.521, 14.488], [-4.557, 3.186, 14.49], [-3.033, 2.365, 14.625], [-6.081, 2.365, 14.625], [-3.033, 0.535, 14.624], [-6.081, 0.535, 14.624], [-1.519, 5.464, 14.656], [-1.519, 3.244, 14.658], [-6.048, 4.354, 16.409], [-4.557, 1.45, 16.504], [-3.066, 4.354, 16.409], [-1.519, 1.45, 16.529], [-4.557, 5.303, 18.337], [-3.038, 2.514, 18.308], [-1.519, 5.303, 18.278], [-6.076, 2.514, 18.308], [-4.557, 3.405, 18.338], [-3.038, 0.385, 18.309], [-1.519, 3.405, 18.278], [-6.076, 0.385, 18.309], [-6.104, 4.354, 20.207], [-4.557, 1.45, 20.086], [-3.01, 4.354, 20.207], [-1.518, 1.45, 20.113]]}}], "notes_on_the_results": {"notes": ["in cell 1 one or more of the contact's atoms have at least four O neighbours, as in their oxide, which the mixed layer's thickness can miss; the barrier is that of this reacted interface", "in cell 1 the two interfaces together hold much more O than the semiconductor's formula gives, as the search could add and remove atoms; a real contact with less O to draw on could have another barrier", "at electron barriers under 0.31 eV the Fermi level is inside r²SCAN's own conduction band, whose electrons may hold the barrier up", "a negative interface energy may mean that the two crystals gain by reacting, or may come from where a free chemical potential was put in its range. The barrier is that of the arrangements found, and another search could give a different one", "the search could add or remove atoms at the chemical potentials given, as if from a reservoir, and the interface energy includes what that gained; had the two crystals been their only source, with pure elements left over, the same cells would give 0.08 J/m², or less if those elements reacted in turn", "the valence edge is the highest level on the k-mesh, without spin–orbit coupling, so the gap and the hole barrier may be a little over this method's converged values", "the bulk lattices, and any relaxation that isn't's, with its printed forces, are from older builds, which hold a lanthanide's 4f shell in the core by other PAW files: pslibrary's, with an added f projector"]}, "run_times": ["structure search with the learned potential PET-MAD (116 atoms): 520 s on 16 vCPUs (AMD EPYC).", "r²SCAN relaxation (116 atoms): 554 s on 16 vCPUs (Intel Xeon).", "r²SCAN single point of a contact's cell (116 atoms): 59 s on 16 vCPUs (AMD EPYC).", "r²SCAN single point of the bulk semiconductor in the DFT code (10 atoms): 6 s on 16 vCPUs (AMD EPYC).", "r²SCAN single points of the bulk references in the DFT code, 6 runs (2 to 12 atoms): 6 to 16 s each on 8 vCPUs (AMD EPYC, Intel Xeon)."]}